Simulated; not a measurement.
{"formula": "UCrP", "space_group": "P2_1/m", "property": "electric field gradients and quadrupole couplings", "method": {"name": "r²SCAN", "program": "dft", "known_error": "In our tests on 74 crystals, none a known magnet or with a U, 83 quadrupole couplings lay typically 10% from the measured ones, but small ones can be far off, and in four salts with nearly degenerate d orbitals Fe's Mössbauer splittings were mostly 1.6 to 3 times too large."}, "notes": ["The gradients are for atoms at rest. Vzz is the tensor's principal value of largest size. A coupling is the size of eQVzz/h, for the isotope's tabulated quadrupole moment Q (Stone, IAEA, INDC(NDS)-0833, 2021).", "Spin–orbit coupling is left out, which can move the gradients at and beside U. In our tests it moved some heavy elements' by next to nothing, and Bi's in Bi₂Se₃ by over half.", "The gradients are those of the magnetic state, whose order, uneven filling of the orbitals or slight distortion can give a site a gradient or an asymmetry that the structure's symmetry forbids. Where it makes a site's atoms differ, the largest is given. An NQR line leaves out the hyperfine field of that order, which would split it.", "The remaining notes are on the crystal's structure and ground state.", "r²SCAN puts the magnetic metals Cr, Fe and Co too low in energy beside many of their compounds, so one that has been made can seem unstable, most of all where that element is among its competing phases.", "DFT can miss strong correlation in the 5f bands of uranium, so the real states at the Fermi level may be quite different.", "r²SCAN can give a metal moments that are too large, or that the real one lacks, and can choose the wrong order.", "r²SCAN's large moments on Cr made several metals' volumes over 5% too large in our tests."], "caution": "Some of these results are doubtful; see the notes after them.", "values": {"sites": {"U": {"Vzz_1e21_V_per_m2": null}, "Cr": {"Vzz_1e21_V_per_m2": 2.08, "asymmetry": 0.03, "Vzz_axis": "at 50° to its shortest bond (to P)", "isotope": "53Cr", "quadrupole_coupling_size_MHz": 7.55, "highest_NQR_line_MHz": 3.77}, "P": {"Vzz_1e21_V_per_m2": 0.67, "asymmetry": 0.59}}}, "structure": {"cell": {"a": 3.773, "b": 3.691, "c": 7.026, "beta": 97.68}, "sites": [["U", "2e", 0.1533, 0.25, 0.1053], ["Cr", "2e", 0.7535, 0.25, 0.5009], ["P", "2e", 0.3128, 0.25, 0.7237]], "relaxed_in": "r²SCAN", "starting_structure": "a calculated one from the Alexandria database"}, "ground_state": {"method": "r²SCAN", "program": "dft", "energy_above_hull_meV_per_atom": 195, "magnetic_order": "antiferromagnetic"}, "notes_on_the_results": {"notes": ["In 10²¹ V/m², Vzz comes out as −46.8 (asymmetry 0.07) at U. That isn't given as a value, since the f shell may be partly filled, and this calculation can't be relied on for which of its orbitals are filled.", "By Löwdin's projections, Cr's d orbitals hold 5.10 electrons, and dxy + dx²−y² − (dxz + dyz)/2 − dz² is +0.09, with z along the axis of Vzz. These counts move charge from anions to cations, so they compare only between sites with like neighbours, and to about 0.03 electron. A positive imbalance makes Vzz more positive, but uneven p orbitals, which aren't counted, often outweigh it.", "At P, a coarser mesh of k-points may change the gradient by up to a quarter, or by 0.04 × 10²¹ V/m² where it is small.", "The remaining notes are on the crystal's structure and ground state.", "The crystal's relaxation began in space group P-1 with 6 atoms in the primitive cell, and ended within 0.03 Å of the higher symmetry of space group P2_1/m."]}, "run_times": {"this_property": ["r²SCAN single point with electric field gradients, 2 runs (12 atoms, spin-polarised): 77 s (462 k-points) and 2.1 min (1,008 k-points) on 16 vCPUs (Intel Xeon).", "r²SCAN single point (12 atoms, 462 k-points, spin-polarised): 2.0 min on 16 vCPUs (Intel Xeon).", "Together these used 86 vCPU-minutes."]}}